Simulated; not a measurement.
{"formula": "FrTa(AsO4)2", "space_group": "C2/m", "property": "spin–orbit splittings at the band edges", "method": {"name": "r²SCAN with spin–orbit coupling", "program": "dft", "known_error": "In our tests on 11 semiconductors with no atom heavier than tellurium, r²SCAN's split-off energies were typically 5% under the measured ones (in Carrier and Wei, arXiv:cond-mat/0403409), while its gaps are usually too narrow, and its spin splittings have had only one test against measurement (Sakano et al., arXiv:1205.3005)."}, "notes": ["The bands, and so the gap, were made self-consistent with spin–orbit coupling, with no atom moved.", "The crystal has an inversion, which with time reversal keeps every level twofold, so no band's spins are split.", "Coordinates of k are in the reciprocal axes of the conventional cell.", "The remaining notes are on the crystal's structure and ground state.", "Nearly all the compounds of Fr from which the hull is built are copies of like elements' compounds, so a missing competing phase is likelier than usual.", "In a wide-gap oxide of Ti, V, Nb, Ta, Mo or W, the gap in r²SCAN is typically 0 to 15% below the measured edge of absorption, by our tests."], "values": {"r²SCAN_gap_without_the_coupling_eV": 3.73, "r²SCAN_gap_with_the_coupling_eV": 3.67, "valence_top_at": "zone-boundary point k = (1, 0, −0.5)", "conduction_bottom_at": "zone-boundary point k = (1, 0, −0.5)", "valence_spin_splitting_meV": 0, "valence_spin_splitting_coefficient_α_eV_Å": 0, "conduction_spin_splitting_meV": 0, "conduction_spin_splitting_coefficient_α_eV_Å": 0}, "structure": {"cell": {"a": 8.839, "b": 5.47, "c": 9.18, "beta": 94.47}, "sites": [["Fr", "2a", 0, 0, 0], ["Ta", "2c", 0, 0, 0.5], ["As", "4i", 0.3643, 0, 0.6882], ["O", "4i", 0.217, 0, 0.5569], ["O", "4i", 0.3188, 0, 0.8564], ["O", "8j", 0.0281, 0.2529, 0.3505]], "relaxed_in": "r²SCAN", "starting_structure": "a guess, made by putting other elements into another crystal's structure, with its cell estimated from like compounds, by learned potentials and a fit to DFT's volumes"}, "ground_state": {"method": "r²SCAN", "program": "dft", "energy_above_hull_meV_per_atom": 0, "magnetic_order": "none"}, "notes_on_the_results": {"notes": ["Without the coupling, neither edge is a threefold level that lies clear of the other bands, so no split-off energy is given."]}, "run_times": {"this_property": ["r²SCAN+SOC single point with band energies (12 atoms, 50 k-points, with a search for the band edges over many further k-points): 2.0 min on 16 vCPUs (Intel Xeon)."]}}